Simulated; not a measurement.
{"formula": "Ca6RuO8", "space_group": "Fm-3m", "property": "surface energy and band edges", "of": {"face": "(1 0 0)", "terminations": ["Ca2RuO4, with O at 2.00 Å beneath it as cut", "O, with Ca4O2 at 0.35 Å beneath it as cut"]}, "method": {"name": "r²SCAN on a slab, with HSE06 for the band edges that are marked so", "program": "dft"}, "notes": ["Those differ slightly, which adds to the error of any difference between the runs, and can by itself fail a check.", "The cut breaks 13.4 Ca–O (2.35 to 2.36 Å) and 2.2 Ru–O (2.00 Å) bonds per nm², for the two new faces together.", "The slab's two sides differ, so its energy and stress are their means, and any pair of numbers is in the order of the terminations.", "The slab is bare and stoichiometric. A learned potential (PET-OMat) chose its cut and starting positions, from which r²SCAN relaxed it, with its middle held.", "The remaining notes are on the crystal's structure and ground state.", "r²SCAN can choose the wrong magnetic order, or give one to a crystal that really has none."], "caution": "Some of these results are doubtful; see the notes after them.", "structure": {"cell": {"a": 9.431}, "sites": [["Ca", "24d", 0, 0.25, 0.25], ["Ru", "4a", 0, 0, 0], ["O", "8c", 0.25, 0.25, 0.25], ["O", "24e", 0.2183, 0, 0]], "relaxed_in": "r²SCAN", "starting_structure": "a calculated one, made by putting other elements into a structure from the Materials Project or the Crystallography Open Database and relaxing it with the learned potential PET-OMat", "slab": {"atoms": 90, "thickness_A": 28.2, "surface_cell": {"a": 6.69, "b": 6.69, "gamma": 90.0}}}, "values": {"mean_surface_energy_J_per_m2": null, "ionisation_energy_eV": null, "electron_affinity_eV": null}, "ground_state": {"method": "r²SCAN", "program": "dft", "energy_above_hull_meV_per_atom": 10, "magnetic_order": "antiferromagnetic"}, "notes_on_the_results": {"notes": ["The slab, or the cell that it's set against, may not have kept the crystal's state of spins and orbitals, since the slab has under a quarter of that cell's gap. So its figures are unreliable, and none is given as a value.", "The remaining notes are on the crystal's structure and ground state.", "In its magnetic order, a distortion strains the crystal by up to 0.5% and shifts atoms by up to 0.05 Å, which is averaged out in the structure that is given.", "Without a U, the gap in r²SCAN of a compound with moments on an open d shell can be several times too narrow.", "The ground state leaves out spin–orbit coupling, which is strong on Ru, and can change or remove the moments, and with them the order and any gap."], "on_the_method": {"known_error": "None applies, since it gives no value."}}, "run_times": {"this_property": ["The learned potential PET-OMat, first guess at the structure, which DFT may not use (30 atoms): 10 s on 4 vCPUs (AMD EPYC).", "The learned potential PET-OMat, screening and relaxations of candidate slabs, 5 runs: from 10 s (at most 96 atoms) to 3.0 min (at most 96 atoms, 5 faces) on 16 vCPUs, summing to 8.3 min.", "r²SCAN single point, 5 runs (spin-polarised, cell with vacuum): from 2.1 min (60 atoms, 9 k-points) to 39 min (90 atoms, 81 k-points) on 16 vCPUs (AMD EPYC), summing to 84 min.", "r²SCAN single point, 11 runs (spin-polarised): from 14 s (30 atoms, 100 k-points) to 11 min (150 atoms, 9 k-points, cell with vacuum) on 16 vCPUs (AMD EPYC), summing to 36 min.", "r²SCAN single point, 7 runs (spin-polarised, cell with vacuum): from 7.1 min (120 atoms, 25 k-points) to 75 min (180 atoms, 25 k-points) on 32 vCPUs, summing to 3.0 h.", "r²SCAN relaxation in a fixed cell, 3 runs (spin-polarised, cell with vacuum): from 19 min (60 atoms, 16 k-points, 6 steps) to 51 min (90 atoms, 36 k-points, 4 steps) on 16 vCPUs (AMD EPYC), summing to 95 min.", "r²SCAN relaxation in a fixed cell (180 atoms, 12 k-points, spin-polarised, cell with vacuum, 8 steps): 8.3 h on 32 vCPUs (AMD EPYC).", "HSE06 single point with band energies (30 atoms, 3×3×3 k-mesh, bands at 3 k-points, spin-polarised): 69 s on 16 vCPUs (AMD EPYC).", "r²SCAN single point with band energies (30 atoms, 3×3×3 k-mesh, bands at 1 k-point, spin-polarised): 21 s on 4 vCPUs (AMD EPYC).", "r²SCAN single point with band energies (180 atoms, 25 k-points, bands at 14 k-points, spin-polarised, cell with vacuum): 99 min on 32 vCPUs (Intel Xeon).", "r²SCAN single point with band energies, 2 runs (spin-polarised): 12 s (30 atoms, 75 k-points, bands at 1 k-point) and 13 min (150 atoms, 9 k-points, bands at 10 k-points, cell with vacuum) on 16 vCPUs (AMD EPYC).", "HSE06 single point (60 atoms, 9 k-points, spin-polarised, cell with vacuum): 5.1 h on 16 vCPUs (AMD EPYC).", "r²SCAN relaxation in a fixed cell, 3 runs (spin-polarised, cell with vacuum): from 4.2 min (120 atoms, 4 k-points, 7 steps) to 11 min (150 atoms, 9 k-points, 6 steps) on 16 vCPUs (AMD EPYC), summing to 21 min.", "r²SCAN relaxation in a fixed cell (120 atoms, 12 k-points, spin-polarised, cell with vacuum, 6 steps): 11 min on 32 vCPUs (AMD EPYC).", "HSE06 single point, out of memory (120 atoms, 4 k-points, spin-polarised, cell with vacuum): 23 s on 16 vCPUs (AMD EPYC).", "HSE06 single point, unfinished (90 atoms, 4 k-points, spin-polarised, cell with vacuum): 6.3 h on 32 vCPUs (AMD EPYC).", "Together these used 769 vCPU-hours.", "These runs were for 4 cuts of its faces together."]}}